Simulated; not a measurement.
{"formula": "CaAu6Al", "space_group": "P4/mmm", "property": "relaxed structure and formation energy", "method": {"name": "r²SCAN", "program": "dft", "known_error": "On alloys and other crystals with few anions or none in our tests, it missed measured formation enthalpies by 0.05 eV per atom and volumes by 1.5% on average. Its competing phases and elements may have used any of our builds. Put on one zero, their energies agreed within 0.13 meV per atom in nine of ten, but about one magnetic run in fifty ended in another state."}, "notes": ["A learned potential took the relaxation's first steps, and DFT finished it. No distortion of lower symmetry was looked for, except any that an order of spins or orbitals brings, so the crystal may be unstable against one.", "The values with spin–orbit coupling rest on a further run, with no atom moved. All the others leave it out.", "The hull is built from a list of measured and predicted phases of these elements, in the same method. Most of those were relaxed by a learned potential and then loosely by DFT, which in a few left the potential's cell as it was.", "In our tests the cohesive energies of 22 transition metals missed by 0.4 eV per atom on average, and a compound carries its elements' errors in proportion.", "The states at the Fermi level are averaged over about 0.1 eV.", "A label such as Au1 counts that element's sites, in the structure's order.", "The formation energy is relative to fcc Ca, fcc Au and fcc Al.", "Our list of phases has no other structure of this formula, so none was compared."], "caution": "Some of these results are doubtful; see the notes after them.", "structure": {"cell": {"a": 4.007, "c": 10.033}, "sites": [["Ca", "1a", 0, 0, 0], ["Au", "2h", 0.5, 0.5, 0.1317], ["Au", "4i", 0, 0.5, 0.3348], ["Al", "1b", 0, 0, 0.5]], "relaxed_in": "r²SCAN", "before_relaxation": {"source": "a calculated one from the Alexandria database", "space_group": "P4/mmm", "cell": {"a": 4.067, "c": 10.069}, "sites": [["Ca", "1a", 0, 0, 0], ["Au", "2h", 0.5, 0.5, 0.1325], ["Au", "4i", 0, 0.5, 0.3354], ["Al", "1b", 0, 0, 0.5]]}}, "values": {"formation_energy_eV_per_atom": -0.401, "energy_above_hull_meV_per_atom": 63, "cohesive_energy_eV_per_atom": 3.68, "band_gap_eV": 0.0, "states_at_fermi_level_per_eV_per_atom": 0.4, "unenhanced_sommerfeld_coefficient_mJ_per_K2_per_mol_of_atoms": 0.95, "density_g_per_cm3": 12.87, "volume_Å3_per_atom": 20.14, "magnetic_order": "none", "formation_energy_with_spin_orbit_eV_per_atom": -0.411, "band_gap_with_spin_orbit_eV": 0.0, "states_at_fermi_level_with_spin_orbit_per_eV_per_atom": 0.4, "dimensions_of_bonding": 3, "is_polar": false, "nearest_neighbours_Å": {"Au–Al": 2.6, "Au–Au": 2.64, "Ca–Au": 3.13}, "neighbours": {"Ca": "8 Au at 3.13 Å", "Au1": "5 Au (1 at 2.64 and 4 at 2.86 Å) and 4 Ca at 3.13 Å", "Au2": "2 Al at 2.60 Å and 7 Au (4 at 2.83, 2 at 2.86 and 1 at 3.31 Å)", "Al": "8 Au at 2.60 Å [cube]"}, "lowest_mixture_of_other_formulas": [{"formula": "Ca2Au9Al3", "space_group": "C2/c", "share_of_atoms": 0.467, "formation_energy_eV_per_atom": -0.598, "structure_is_from": "Alexandria"}, {"formula": "CaAu6", "space_group": "C2/c", "share_of_atoms": 0.408, "formation_energy_eV_per_atom": -0.388, "structure_is_from": "OQMD"}, {"formula": "Au4Al", "space_group": "P2_13", "share_of_atoms": 0.125, "formation_energy_eV_per_atom": -0.212, "structure_is_from": "the Materials Project"}], "energy_above_that_mixture_meV_per_atom": 63}, "notes_on_the_results": {"notes": ["In a separate calculation of its elastic constants at 0 K, a strain lowered the structure's energy, so it came out mechanically unstable. These values are for it undistorted.", "No lower state came from starting with parallel spins."]}, "run_times": {"relaxation_and_ground_state": ["The learned potential PET-MAD, first guess at the structure, which DFT may not use (8 atoms): 11 s on 4 vCPUs (Intel Xeon).", "r²SCAN single point, 5 runs (8 atoms): from 8 s (196 k-points, light settings) to 17 s (576 k-points) on 4 vCPUs (AMD EPYC), summing to 60 s.", "r²SCAN relaxation (8 atoms, 256 k-points, 5 steps): 19 s on 4 vCPUs (AMD EPYC).", "r²SCAN single point with band energies (8 atoms, 294 k-points, bands at 148 k-points): 17 s on 4 vCPUs (AMD EPYC).", "r²SCAN single point with density of states (8 atoms, 147 k-points, 1,176-point k-mesh for the density of states): 13 s on 4 vCPUs (AMD EPYC).", "r²SCAN+SOC single point with density of states (8 atoms, 147 k-points, 1,176-point k-mesh for the density of states): 23 s on 16 vCPUs (AMD EPYC).", "Together these used 14 vCPU-minutes."]}}